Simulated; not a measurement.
{"formula": "BaSr3Sn2", "space_group": "Pmc2_1", "property": "Seebeck coefficient against doping and temperature", "of": {"carriers": "holes"}, "method": {"name": "Boltzmann equation at a constant relaxation time, on HSE06's bands with spin–orbit coupling, as our own script fitted them to its levels and r²SCAN's", "program": "The DFT code and BoltzTraP2 26.3.1", "known_error": "In our tests on 16 doped crystals with gaps under 1 eV in r²SCAN, it missed 66 measured coefficients by 20 μV/K in the median, and nine in ten by under 70."}, "notes": ["BoltzTraP2 interpolated the bands from 156 k-points that symmetry leaves distinct, and misses further points near the edges by about 5 meV.", "The undoped values hang on the gap, and the coefficient above all on the assumption that electrons and holes have the same relaxation time. At 300 K they hold only for a perfect crystal, since a real one's defects can outnumber so few carriers. At 300 K the coefficient can be tens of μV/K off, since the sums count no state over 18 kT from the Fermi level.", "Each mass is that of one parabolic band with as many holes and the same conductivity or Seebeck coefficient. Those are of the holes alone, and count the undoped crystal's own among them.", "The values without an axis are for grains of all orientations side by side.", "While one sign of carrier conducts, the coefficient depends on how the relaxation time changes with energy, and not on its length. The second set of values has scattering in proportion to the density of states, which in doped crystals missed measurements by more, nearly always falling short, and sometimes had the wrong sign.", "The highest power factor is sought among the dopings of 10¹⁷ to 10²¹ per cm³ that give the coefficient the carriers' own sign, and leave the Fermi level within 0.5 eV of the gap.", "Doping only moves the Fermi level in the static crystal's bands, which is crude at 10²¹ per cm³. Phonon drag and polarons are left out, and whether the crystal can be so doped or so heated isn't calculated."], "caution": "Some of these results are doubtful; see the notes after them.", "structure": {"cell": {"a": 5.43, "b": 10.134, "c": 8.721}, "sites": [["Ba", "2a", 0, 0.07, 0], ["Sr", "2a", 0, 0.3279, 0.3704], ["Sr", "2b", 0.5, 0.178, 0.6709], ["Sr", "2b", 0.5, 0.4281, 0.0436], ["Sn", "2a", 0, 0.358, 0.7614], ["Sn", "2b", 0.5, 0.147, 0.2781]], "relaxed_in": "r²SCAN", "starting_structure": "a calculated one from the Alexandria database"}, "values": {"net_doping_per_cm3": [1e+18, 1e+19, 1e+20, 1e+21], "seebeck_coefficient_microvolt_per_K": {"300 K": [487, 292, 126, 26], "600 K": [483, 395, 209, 65], "900 K": [-167, 276, 267, 104]}, "seebeck_coefficient_with_scattering_by_density_of_states_microvolt_per_K": {"300 K": [418, 225, 60, -28], "600 K": [38, 312, 132, -14], "900 K": [-313, -139, 175, 19]}, "seebeck_coefficient_by_axis_microvolt_per_K": {"a": {"300 K": [511, 316, 145, 32], "600 K": [441, 416, 228, 72], "900 K": [-227, 228, 281, 112]}, "b": {"300 K": [464, 269, 111, 114], "600 K": [262, 434, 270, 186], "900 K": [-354, 88, 361, 208]}, "c": {"300 K": [475, 280, 112, 9], "600 K": [538, 376, 189, 38], "900 K": [57, 360, 243, 72]}}, "conductivity_over_relaxation_time_1e18_per_ohm_m_s": {"300 K": [0.052, 0.51, 4.2, 19], "600 K": [0.038, 0.34, 3.0, 15], "900 K": [0.23, 0.27, 2.0, 12]}, "conductivity_over_relaxation_time_by_axis_1e18_per_ohm_m_s": {"a": {"300 K": [0.054, 0.53, 5.2, 30], "600 K": [0.05, 0.42, 4.0, 24], "900 K": [0.42, 0.41, 2.8, 19]}, "b": {"300 K": [0.0055, 0.052, 0.37, 2.4], "600 K": [0.0049, 0.035, 0.32, 3.0], "900 K": [0.087, 0.056, 0.31, 3.0]}, "c": {"300 K": [0.096, 0.93, 7.2, 24], "600 K": [0.059, 0.55, 4.7, 19], "900 K": [0.18, 0.36, 2.9, 15]}}, "undoped_seebeck_coefficient_microvolt_per_K": {"300 K": -403, "600 K": -263, "900 K": -225}, "undoped_seebeck_coefficient_with_scattering_by_density_of_states_microvolt_per_K": {"300 K": -865, "600 K": -459, "900 K": -310}, "undoped_seebeck_coefficient_by_axis_microvolt_per_K": {"a": {"300 K": -672, "600 K": -361, "900 K": -270}, "b": {"300 K": -829, "600 K": -497, "900 K": -375}, "c": {"300 K": 300, "600 K": 85, "900 K": -26}}, "undoped_conductivity_over_relaxation_time_1e18_per_ohm_m_s": {"300 K": 4.3e-05, "600 K": 0.024, "900 K": 0.26}, "undoped_conductivity_over_relaxation_time_by_axis_1e18_per_ohm_m_s": {"a": {"300 K": 7.8e-05, "600 K": 0.046, "900 K": 0.48}, "b": {"300 K": 1.4e-05, "600 K": 0.0085, "900 K": 0.1}, "c": {"300 K": 3.8e-05, "600 K": 0.019, "900 K": 0.19}}, "undoped_carriers_of_each_sign_per_cm3": {"300 K": 230000000000000.0, "600 K": 1.7e+17, "900 K": 2.5e+18}, "fermi_level_below_the_valence_band_top_eV": {"300 K": [-0.08, -0.02, 0.06, 0.22], "600 K": [-0.23, -0.12, 0.01, 0.19], "900 K": [-0.34, -0.25, -0.07, 0.15]}, "conductivity_mass_in_electron_masses": {"300 K": [0.55, 0.56, 0.66, 1.5], "600 K": [0.83, 0.84, 0.94, 1.8], "900 K": [1.3, 1.3, 1.4, 2.3]}, "seebeck_mass_in_electron_masses": {"300 K": [0.95, 0.96, 1.0, 0.85], "600 K": [1.1, 1.1, 1.1, 1.1], "900 K": [1.2, 1.2, 1.2, 1.2]}, "highest_power_factor_over_relaxation_time_1e10_W_per_m_K2_s": {"300 K": 6.7, "600 K": 14, "900 K": 18}, "doping_at_that_power_factor_per_cm3": {"300 K": 8e+19, "600 K": 2e+20, "900 K": 3e+20}, "seebeck_coefficient_at_that_power_factor_microvolt_per_K": {"300 K": 139, "600 K": 170, "900 K": 180}, "gap_of_these_bands_eV": 0.55}, "ground_state": {"method": "r²SCAN", "program": "dft", "energy_above_hull_meV_per_atom": 4, "magnetic_order": "none"}, "notes_on_the_results": {"notes": ["The bands are r²SCAN's, corrected by a fit to HSE06's own levels at 48 k-points. Near the edges the fit misses a point that is left out of it by about 11 meV, on average.", "The bands have a gap of 0.55 eV, against a gap of 0.43 eV in r²SCAN with spin–orbit coupling. HSE06 was made self-consistent on a thin k-mesh, which can widen a narrow gap by about 0.05 eV.", "Within 0.3 eV of their top, the valence bands have maxima at Γ (one valley) and at Γ (one valley, 0.08 eV lower). Near the valence band's top the fit misses one of HSE06's own levels by 25 meV, so a valley there may be only the fit's, and the holes' masses and coefficients may be well off.", "The undoped crystal's own electrons and holes change the coefficient by 10 μV/K or more up to 10¹⁸ per cm³ at 600 K and up to 10¹⁹ at 900 K, and the second set's often at heavier doping and lower temperature too. Those values, of which some even have their sign reversed, hang on the gap, and on giving electrons and holes the same relaxation time.", "The remaining notes are on the crystal's structure and ground state.", "In r²SCAN, a gap as narrow as this crystal's is often half the real one, or less."]}, "run_times": {"this_property": ["r²SCAN+SOC single point with band energies, 8 runs (12 atoms, 54 k-points): from 27 s (bands at 6 k-points) to 78 s (bands at 54 k-points) on 16 vCPUs (AMD EPYC), summing to 6.4 min.", "Gaussian-process model of a hybrid's correction to the bands, 4 runs: 2 to 3 s each on 4 vCPUs (AMD EPYC), summing to 9 s.", "HSE06+SOC single point with band energies, 4 runs (12 atoms, 12 k-points, light settings): from 1.8 min (bands at 12 k-points) to 2.6 min (bands at 9 k-points) on 32 vCPUs (AMD EPYC), summing to 9.1 min.", "BoltzTraP2, band interpolation and Boltzmann transport (12 atoms, 34 bands, 156 irreducible k-points): 10 s on 4 vCPUs (AMD EPYC).", "BoltzTraP2, band interpolation and search for valleys (12 atoms, 34 bands, 156 irreducible k-points): 5 s on 4 vCPUs (AMD EPYC).", "Together these used 6.6 vCPU-hours."]}}